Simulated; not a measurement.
{"material": "amorphous Ge₂₃Sn₁₄Te₃₂Se₃₁", "nominal_atomic_percent": {"Ge": 23.0, "Se": 31.0, "Sn": 14.0, "Te": 32.0}, "how_its_cells_were_made": "A learned potential (a NEP) cooled 6 melts of about 100 atoms (starting temperature 1200 K) at 0.7 K/ps, under 0.3 GPa, and another, PET-MAD, annealed them. VASP, in r²SCAN+rVV10 without spin, then relaxed each glass's atoms and volume at 0 K. The melts were cooled under a load, which was chosen to bring six trial glasses near their measured densities. So fast a quench leaves more disorder than a real glass has, and the composition may really crystallise or unmix.", "cell": "Number 6 of 6. One cell's values scatter about the glass's.", "atoms_in_the_cell": {"Ge": 23, "Se": 31, "Sn": 14, "Te": 32}, "structure": {"method": "A learned potential's quench, last relaxed in r²SCAN+rVV10 by our DFT code.", "cubic_cell_side_angstrom": 14.687, "positions_angstrom": {"Ge": [[6.63, 14.01, 13.9], [8.5, 12.21, 6.97], [2.27, 7.46, 6.95], [6.28, 6.88, 0.68], [1.16, 0.24, 2.13], [13.19, 4.88, 13.32], [1.4, 14.28, 8.12], [8.1, 1.65, 5.63], [7.85, 8.35, 8.11], [1.16, 0.3, 14.29], [14.43, 9.24, 8.92], [10.83, 12.4, 3.82], [12.02, 6.35, 3.32], [10.12, 5.35, 0.4], [12.59, 9.72, 11.34], [6.41, 3.04, 14.21], [5.26, 14.4, 7.83], [9.23, 10.3, 10.16], [5.57, 9.56, 2.85], [11.29, 1.02, 5.75], [3.52, 3.76, 5.98], [8.29, 12.06, 1.61], [6.6, 13.24, 10.35]], "Se": [[6.6, 7.19, 2.99], [1.39, 3.09, 6.81], [3.31, 0.36, 6.69], [10.39, 9.89, 12.19], [14.11, 10.31, 13.03], [6.89, 14.25, 6.04], [8.33, 10.15, 0.3], [6.12, 0.83, 9.77], [5.28, 12.18, 8.7], [7.68, 3.23, 12.11], [7.08, 9.3, 10.24], [7.97, 6.0, 8.26], [13.15, 3.46, 0.48], [12.92, 11.1, 9.39], [9.51, 0.78, 3.98], [10.06, 9.34, 8.15], [14.4, 6.81, 13.93], [13.22, 7.66, 10.3], [6.14, 12.18, 12.38], [4.91, 3.42, 7.99], [5.2, 6.32, 11.17], [1.74, 2.51, 13.54], [8.27, 6.88, 14.09], [6.24, 13.21, 1.4], [13.89, 0.6, 8.17], [11.51, 7.31, 1.19], [8.56, 11.42, 3.91], [2.11, 6.16, 8.93], [6.92, 3.58, 5.09], [11.04, 5.68, 12.71], [9.66, 2.25, 7.29]], "Sn": [[1.68, 7.07, 11.98], [3.44, 11.65, 5.67], [10.12, 5.01, 6.16], [7.96, 5.9, 11.4], [9.92, 2.46, 13.59], [9.38, 8.82, 2.57], [1.79, 11.07, 1.36], [0.46, 12.32, 11.54], [2.52, 3.41, 9.24], [5.09, 6.17, 8.37], [0.91, 4.58, 1.02], [13.57, 3.29, 4.83], [11.36, 4.38, 9.83], [13.82, 1.28, 10.72]], "Te": [[14.19, 4.12, 10.93], [10.96, 1.6, 10.55], [2.16, 0.59, 10.44], [3.0, 9.35, 3.82], [13.5, 14.5, 13.18], [2.89, 13.23, 2.96], [8.0, 2.5, 1.37], [1.72, 2.53, 3.11], [4.74, 2.7, 3.89], [9.15, 12.91, 9.64], [10.87, 4.01, 3.43], [13.61, 12.11, 1.33], [13.48, 14.34, 3.01], [4.62, 4.9, 0.14], [3.98, 9.34, 7.87], [11.08, 7.98, 5.17], [2.63, 7.8, 0.02], [2.0, 9.79, 10.14], [9.2, 14.21, 13.29], [3.53, 6.2, 5.04], [0.84, 12.04, 6.96], [11.11, 12.96, 6.45], [2.55, 12.84, 13.62], [14.57, 6.0, 3.68], [10.3, 13.66, 1.14], [6.41, 9.17, 6.12], [12.78, 4.71, 7.29], [14.61, 8.47, 6.42], [12.32, 10.19, 3.31], [3.62, 4.29, 11.9], [4.76, 1.08, 13.6], [5.06, 9.14, 0.01]]}}, "density": {"method": "The volume that VASP's r²SCAN+rVV10 gave after the learned potential's quench.", "known_error": "It was about 4% under the measured density in 32 chalcogenide glasses and films.", "g_per_cm3": 5.17}, "thermal_conductivity": {"method": "Calculated by the harmonic theory of Allen and Feldman, in r²SCAN+rVV10 without spin, by our plane-wave PAW DFT code. That relaxed the cell's atoms again at its volume, to 0.003 eV/Å, and found its force constants by perturbation theory, at 300 eV and Γ. They were interpolated to 4×4×4 wavevectors. The long-ranged forces of the Born charges are left out in this cell, where the filled and empty levels at that k-point, which may be a defect's, lie within 0.5 eV, and the levels there are smeared by 0.05 eV. A mode's diffusivity sums its couplings to the others by the heat flux, and we gave that sum's delta function a Gaussian's standard deviation of 0.32 meV, which is four spacings of the lower half of the modes. The modes have Bose–Einstein statistics, and the structure is frozen at every temperature. Anharmonicity, the long free paths of sound waves, any electrons' heat and a film's interfaces are left out.", "known_error": "It usually reads low, and it failed its check on changes. For about 35 chalcogenide glasses and films at room temperature, it gave a median of about 0.75 of the measured value, and 0.6 to 1.15 for eight in ten. Most bulk selenides read about 0.7, as did Ge₂Sb₂Te₅, the best-measured film, while one laboratory's films and two Te-rich glasses mostly read high. It followed the changes among bulk Ge–Ga–Se glasses, but among like tellurides it did worse than assuming none. Other temperatures are unchecked, and many such glasses soften or crystallise below 600 K.", "cautions": ["Some of these results are doubtful; see the notes after them."], "at_300_k_w_per_m_k": 0.15, "along_x_y_and_z_at_300_k_w_per_m_k": [0.154, 0.154, 0.143], "by_temperature_w_per_m_k": {"100 K": 0.14, "150 K": 0.146, "200 K": 0.149, "250 K": 0.15, "300 K": 0.15, "400 K": 0.151, "500 K": 0.151, "600 K": 0.151}, "notes_on_the_results": {"cautions": ["In this cell, some interpolated modes away from Γ are imaginary, and are left out."]}}, "run_times": ["r²SCAN+rVV10 relaxation, perturbation theory and Allen–Feldman sums in our DFT code (100 atoms): 988 s on 16 vCPUs (AMD EPYC)."]}